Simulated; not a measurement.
{"formula": "NaBa2TcH6", "space_group": "Fm-3m", "property": "spin–orbit splittings at the band edges", "method": {"name": "r²SCAN with spin–orbit coupling", "program": "dft", "known_error": "In our tests on 11 semiconductors with no atom heavier than tellurium, r²SCAN's split-off energies were typically 5% under the measured ones (in Carrier and Wei, arXiv:cond-mat/0403409), while its gaps are usually too narrow, and its spin splittings have had only one test against measurement (Sakano et al., arXiv:1205.3005)."}, "notes": ["The bands, and so the gap, were made self-consistent with spin–orbit coupling, with no atom moved.", "The crystal has an inversion, which with time reversal keeps every level twofold, so no band's spins are split.", "The remaining notes are on the crystal's structure and ground state.", "The gap in r²SCAN is typically 20 to 30% too narrow, by our tests."], "structure": {"cell": {"a": 8.166}, "sites": [["Na", "4a", 0, 0, 0], ["Ba", "8c", 0.25, 0.25, 0.25], ["Tc", "4b", 0.5, 0.5, 0.5], ["H", "24e", 0.2766, 0, 0]], "relaxed_in": "r²SCAN", "starting_structure": "a calculated one from the Open Quantum Materials Database"}, "values": {"r²SCAN_gap_without_the_coupling_eV": 1.27, "r²SCAN_gap_with_the_coupling_eV": 1.26, "valence_top_at": "Γ", "conduction_bottom_at": "X", "valence_split_off_energy_eV": 0.032, "valence_spin_splitting_meV": 0, "valence_spin_splitting_coefficient_α_eV_Å": 0, "conduction_spin_splitting_meV": 0, "conduction_spin_splitting_coefficient_α_eV_Å": 0}, "ground_state": {"method": "r²SCAN", "program": "dft", "energy_above_hull_meV_per_atom": 0, "magnetic_order": "none"}, "notes_on_the_results": {"notes": ["Without the coupling, the valence edge at Γ is a threefold level. With it, the edge there is twofold, counting spins, and a fourfold level lies 32 meV lower, which is the split-off energy. The coupling has the reverse of its sign in p orbitals, so papers often give this energy a minus sign.", "Without the coupling, the conduction edge isn't a threefold level that lies clear of the other bands, so it gets no split-off energy."]}, "run_times": {"this_property": ["r²SCAN+SOC single point with band energies (10 atoms, 4×4×4 k-mesh, with a search for the band edges over many further k-points): 6 s on 16 vCPUs (Intel Xeon)."]}}